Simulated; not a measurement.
{"material": "RhGe", "space_group": "P2_13 (198)", "method": "Plane-wave PAW DFT in our DFT code, on a perfect, fully ordered crystal, which may really be disordered, or stable only at another pressure or temperature. The main method, r²SCAN, relaxed it at 0 K within its space group, and searched its primitive cell for a lower electronic or magnetic state. Its Fermi surface is in r²SCAN, PBEsol, LAK (the meta-GGA of Lebeda, Aschebrock and Kümmel), HSE06 and r²SCAN with spin–orbit coupling, all from that structure and any moments, with no further search. Spin–orbit coupling is left out unless it's named. The interpolated bands were cut into sheets at a row of energies, for a thermal mean at 295 K, and Chambers's formula was summed over the electrons' semiclassical orbits on them, without magnetic breakdown. Except in any section on phonons, the scattering isn't calculated. Every state is assumed to have either the same mean free path λ or the same relaxation time, whose size then cancels from the weak-field Hall coefficient.", "definitions": "The Hall tensor R is that of E = (R B) × J, and is negative for electrons. Its mean is a third of its trace. The Hall density is 1/|eR|, from that mean, and counts the carriers only for a single round pocket. ρλ is the resistivity times an equal path, and its mean is that of the mean conductivity. The Hall mobility is the size of the mean R over the mean resistivity, so in an anisotropic metal it mixes directions. It's left out where the anisotropy is extreme, or puts it above the mobility for every choice of axes. The ballistic conductance is per area of the named plane. x lies along a, y in the plane of a and b, and z at right angles to both.", "tests": "Our tests, as shares of a Hall tensor's largest component (or of 0.5e-10 m³/C, if that is more), for assumed scattering: in the main method, finer meshes and sheets moved about 4,000 metals' tensors at 0 K by a median 0.3%, about one in 100 by over 10%, and the worst by 56%. Our own sum over the triangles stands in for the orbits where the usual sheets failed, where ρλ differs over tenfold between directions, or where the tensors at 0 and 295 K lie very far apart. In PBEsol, VASP with BoltzTraP2 repeated 131 cells of up to 8 atoms within a median 2.5% for equal paths and 5% for equal times, though a tenth were over about 20% off, and the worst 73%. The finer settings moved the mean transverse magnetoresistance at 100 T nm by a median 0.3% of itself and up to 20%, where it's over 0.001%. HSE06's k-mesh is twice as coarse as the others', and neither it nor the phonons' meshes were tested.", "lab_check": "Our Hall coefficients missed their lab check, which was fixed beforehand for equal paths. In 15 nonmagnetic compounds at room temperature, two of them silicides and none an aluminide, the main method's differed from the measured ones by a median 59%, with one sign wrong, and 5 of 14 elements' signs were wrong too. For equal times the compounds' differed by 57%, with no sign wrong. With the phonons' own scattering they differed by 39%, with no sign wrong, in the 14 that gave a value. Most of the measurements are of films or were read off figures, and three doubtful ones were left out. Other studies of three of our worst misses, which we looked for only afterwards, differ from those used by up to tenfold and lie nearer to ours, so these figures may overstate our errors up to twofold.", "series": ["The Ge–Rh system: Hall coefficients", "Crystals in P2_13 with 4 Rh and 4 X in the primitive cell: Hall coefficients"], "doubts": ["Some of these results are doubtful; see the notes after them."], "with_the_phonons'_scattering": {"method": "The linearised Boltzmann equation was solved at 295 K, at each functional's own 0 K lattice and without spin–orbit coupling, with harmonic phonons and their couplings from density-functional perturbation theory. It leaves out thermal expansion, anharmonicity, defects and all other scattering. The mean free path is ρλ over the resistivity, averaged over three axes.", "by_method": {"r²SCAN": {"Hall_coefficient_1e-10_m3_C": -9.72, "resistivity_uohm_cm": 55.7, "mean_free_path_nm": 10.9, "Hall_mobility_cm2_V_s": 17.0, "cell_lengths_A": [4.906, 4.906, 4.906]}}, "the_resistivity's_lab_check": "This method missed its lab check. At room temperature the main method differed from the measured phonon-limited resistivities of 10 compounds by a factor of 1.6 on average (7 too low). Studies of one compound can differ by 70%. It differed from 16 less certain values, most of which include defects' resistance, by a factor of 1.9 on average (15 too low)."}, "Hall_coefficient_at_295_K_for_assumed_scattering_1e-10_m3_C": {"r²SCAN": {"equal_mean_free_paths": 20.4, "equal_relaxation_times": 13.8}, "PBEsol": {"equal_mean_free_paths": 18.4, "equal_relaxation_times": 15.2}, "LAK": {"equal_mean_free_paths": 24.2, "equal_relaxation_times": 11.7}, "HSE06": {"equal_mean_free_paths": 26.6, "equal_relaxation_times": 9.57}, "r²SCAN with spin–orbit coupling": {"equal_mean_free_paths": 21.0, "equal_relaxation_times": 14.0}}, "its_mean_for_equal_paths": {"sign": "All 5 methods with a value have it positive, though they share that assumption.", "range_across_methods_1e-10_m3_C": 8.2, "as_percent_of_their_mean_size": 37.0}, "by_band_in_r²SCAN_for_equal_paths": {"about": "The bands near the Fermi level, upwards in energy, but for those with next to no part. Two that a screw axis sticks together on a face of the zone count as one.", "bands": [{"percent_of_the_conductivity": 59.1, "part_of_the_mean_Hall_coefficient_1e-10_m3_C": 42.9}, {"percent_of_the_conductivity": 40.9, "part_of_the_mean_Hall_coefficient_1e-10_m3_C": -22.5}]}, "magnetoresistance": {"about": "The rise of the resistivity in a field, in % and to no finer than 0.001, for equal paths. It depends only on the field times the path. A mean is over fields and currents along x, y and z. These values have no lab check.", "transverse_mean": {"r²SCAN": {"100 T nm": 1.6, "1000 T nm": 110.0}, "PBEsol": {"100 T nm": 1.6, "1000 T nm": 100.0}, "LAK": {"100 T nm": 1.8, "1000 T nm": 110.0}, "HSE06": {"100 T nm": 1.9, "1000 T nm": 140.0}, "r²SCAN with spin–orbit coupling": {"100 T nm": 2.7, "1000 T nm": 110.0}}, "longitudinal_mean": {"r²SCAN": {"100 T nm": 0.37, "1000 T nm": 11.0}, "PBEsol": {"100 T nm": 0.35, "1000 T nm": 10.0}, "LAK": {"100 T nm": 0.42, "1000 T nm": 12.0}, "HSE06": {"100 T nm": 0.38, "1000 T nm": 10.0}, "r²SCAN with spin–orbit coupling": {"100 T nm": 0.36, "1000 T nm": 5.7}}}, "Fermi_surface": {"r²SCAN": {"rho_lambda_1e-16_ohm_m2": 60.9, "mean_speed_1e5_m_s": 3.62, "ballistic_conductance_1e15_S_m2": {"(001)": 0.125, "(110)": 0.122, "(111)": 0.123}}, "PBEsol": {"rho_lambda_1e-16_ohm_m2": 59.2, "mean_speed_1e5_m_s": 3.44, "ballistic_conductance_1e15_S_m2": {"(001)": 0.128, "(110)": 0.125, "(111)": 0.127}}, "LAK": {"rho_lambda_1e-16_ohm_m2": 62.3, "mean_speed_1e5_m_s": 3.57, "ballistic_conductance_1e15_S_m2": {"(001)": 0.123, "(110)": 0.119, "(111)": 0.12}}, "HSE06": {"rho_lambda_1e-16_ohm_m2": 79.7, "mean_speed_1e5_m_s": 4.35, "ballistic_conductance_1e15_S_m2": {"(001)": 0.0947, "(110)": 0.0934, "(111)": 0.0941}}, "r²SCAN with spin–orbit coupling": {"rho_lambda_1e-16_ohm_m2": 63.2, "mean_speed_1e5_m_s": 3.5, "ballistic_conductance_1e15_S_m2": {"(001)": 0.119, "(110)": 0.118, "(111)": 0.119}}}, "at_0_K": {"Hall_coefficient_1e-10_m3_C": {"r²SCAN": {"equal_mean_free_paths": 19.2, "equal_relaxation_times": 16.2}, "PBEsol": {"equal_mean_free_paths": 18.2, "equal_relaxation_times": 17.6}, "LAK": {"equal_mean_free_paths": 21.2, "equal_relaxation_times": 14.6}, "HSE06": {"equal_mean_free_paths": 26.3, "equal_relaxation_times": 11.9}, "r²SCAN with spin–orbit coupling": {"equal_mean_free_paths": 19.8, "equal_relaxation_times": 16.9}}, "largest_change_of_a_component_with_finer_meshes_and_sheets_in_r²SCAN": {"equal_mean_free_paths": {"1e-10_m3_C": 0.032, "percent_of_the_largest_component": 0.2}, "equal_relaxation_times": {"1e-10_m3_C": 0.039, "percent_of_the_largest_component": 0.2}}}, "copper_calculated_likewise": {"Hall_coefficient_at_295_K_1e-10_m3_C": {"with_the_phonons'_scattering": {"r²SCAN": -0.399, "PBEsol": -0.389, "RPBE": -0.477}, "equal_mean_free_paths": {"r²SCAN": -0.357, "PBEsol": -0.358, "LAK": -0.35, "HSE06": -0.375}, "equal_relaxation_times": {"r²SCAN": -0.452, "PBEsol": -0.453, "LAK": -0.444, "HSE06": -0.472}}, "transverse_magnetoresistance_at_100_T_nm_percent": {"r²SCAN": 0.027, "PBEsol": 0.027, "LAK": 0.027, "HSE06": 0.028}}, "structure_in_r²SCAN": {"conventional_cell": {"lengths_A": [4.9061, 4.9061, 4.9061], "angles_deg": [90.0, 90.0, 90.0]}, "primitive_vectors_A": [[4.9061, 0.0, 0.0], [0.0, 4.9061, 0.0], [0.0, 0.0, 4.9061]], "fractional_sites": [["Rh", 0.1172, 0.1172, 0.1172], ["Rh", 0.3828, 0.8828, 0.6172], ["Rh", 0.8828, 0.6172, 0.3828], ["Rh", 0.6172, 0.3828, 0.8828], ["Ge", 0.8337, 0.8337, 0.8337], ["Ge", 0.6663, 0.1663, 0.3337], ["Ge", 0.1663, 0.3337, 0.6663], ["Ge", 0.3337, 0.6663, 0.1663]]}, "notes_on_the_results": {"doubts": ["The mean Hall coefficient's sign depends on the scattering: r²SCAN's for equal paths is the opposite of that for the phonons' own scattering in r²SCAN, and so may be wrong."]}, "run_times": ["r²SCAN relaxation of the crystal, with a search for lower electronic states, in our DFT code (8 atoms): 44 s on 32 vCPUs (AMD EPYC).", "r²SCAN Fermi sheets at 295 K, with their orbits in a magnetic field, in our DFT code (8 atoms): 46 s on 16 vCPUs (Intel Xeon).", "r²SCAN Fermi sheets at 0 K, with their orbits in a magnetic field, in our DFT code, 2 runs (8 atoms): 8 to 18 s each on 16 vCPUs (AMD EPYC).", "PBEsol Fermi sheets at 295 K, with their orbits in a magnetic field, in our DFT code (8 atoms): 17 s on 16 vCPUs (Intel Xeon).", "PBEsol Fermi sheets at 0 K, with their orbits in a magnetic field, in our DFT code (8 atoms): 15 s on 16 vCPUs (Intel Xeon).", "LAK Fermi sheets at 295 K, with their orbits in a magnetic field, in our DFT code (8 atoms): 33 s on 16 vCPUs (Intel Xeon).", "LAK Fermi sheets at 0 K, with their orbits in a magnetic field, in our DFT code (8 atoms): 10 s on 16 vCPUs (AMD EPYC).", "HSE06 Fermi sheets at 295 K, with their orbits in a magnetic field, in our DFT code (8 atoms): 129 s on 16 vCPUs (Intel Xeon).", "HSE06 Fermi sheets at 0 K, with their orbits in a magnetic field, in our DFT code (8 atoms): 62 s on 16 vCPUs (Intel Xeon).", "r²SCAN with spin–orbit coupling Fermi sheets at 295 K, with their orbits in a magnetic field, in our DFT code (8 atoms): 206 s on 16 vCPUs (Intel Xeon).", "r²SCAN with spin–orbit coupling Fermi sheets at 0 K, with their orbits in a magnetic field, in our DFT code (8 atoms): 55 s on 16 vCPUs (Intel Xeon).", "r²SCAN phonons and their Hall coefficient, in our DFT code (8 atoms): 2,917 s on 32 vCPUs (Intel Xeon)."]}